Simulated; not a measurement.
{"formula": "Sc4Ni2Ga5", "space_group": "P2/m", "property": "orbital make-up of the electronic states", "method": {"name": "r²SCAN, with Löwdin's projections of the states", "program": "our DFT code", "known_error": "In our tests on 61 crystals, our DFT code and VASP agreed within 0.05 eV on a centre and 1 point on a share nine times in ten, but another choice of orbitals often changes a share by 10 to 60% of itself, and typically moves a centre by 0.1 eV, or by 0.3 for an early metal's d and 0.7 for a metal's p."}, "notes": ["Our DFT code projects the states on free atoms' orbitals, made orthogonal by Löwdin's method, and our own script averages over energy, so counts and shares are approximate.", "A shell's centre is the mean energy of the middle 80% of its filled states, over all its element's atoms, and its marks are the means around their 10% and 90% points. Its count includes its share of the bonds, so a formally empty shell has one too.", "Energies are from the Fermi level, and states are counted down to −12 eV, or −17 for Sc 3d, Ga 4s and Ga 4p. A shell may have gaps between its marks, so its centre is a mean and needn't be a level. Weight in a distant band can pull a mark far out, and the centre too.", "Densities of states are of both spins, and are converged to about 5%, except beside narrow peaks and in dips. Those at the Fermi level are averaged over about 0.1 eV, so beside a steep edge they take in its tail.", "The rest of the states lies in shells that aren't named, such as most elements' outer s, or in no orbital, as between the atoms. Most metals' empty p shells aren't projected on, so their neighbours' counts and shares take in part of that weight.", "The d shell of Sc is wide enough to take in part of the neighbours' states, so its weight in the filled states and at the Fermi level can be too high."], "structure": {"cell": {"a": 6.742, "b": 3.218, "c": 8.7, "beta": 94.13}, "sites": [["Sc", "2m", 0.2591, 0, 0.5549], ["Sc", "2m", 0.3314, 0, 0.1332], ["Ni", "2n", 0.434, 0.5, 0.3622], ["Ga", "1b", 0, 0.5, 0], ["Ga", "2n", 0.0584, 0.5, 0.3079], ["Ga", "2n", 0.3151, 0.5, 0.8396]], "relaxed_in": "r²SCAN", "starting_structure": "a calculated one from the Alexandria database"}, "values": {"filled_shells": {"Sc 3d": {"electrons_per_atom": 1.9, "centre_eV": -2.02, "lower_mark_eV": -5.2, "upper_mark_eV": -0.3}, "Ni 3d": {"electrons_per_atom": 8.8, "centre_eV": -2.17, "lower_mark_eV": -3.1, "upper_mark_eV": -1.1}, "Ga 4s": {"electrons_per_atom": 1.2, "centre_eV": -6.45, "lower_mark_eV": -9.1, "upper_mark_eV": -2.6}, "Ga 4p": {"electrons_per_atom": 2.3, "centre_eV": -2.86, "lower_mark_eV": -7.1, "upper_mark_eV": -0.6}}, "states_at_the_fermi_level_per_eV_per_atom": 0.53, "mean_states_per_eV_per_atom_in_ranges_from_the_fermi_level": {"−1.5 to 0 eV": 0.66, "−0.3 to 0 eV": 0.49, "0 to 0.3 eV": 0.55, "0 to 1.5 eV": 0.55}, "shares_at_the_fermi_level_percent": {"Sc 3d": 49, "Ga 4p": 30, "Ni 3d": 9, "Ga 4s": 3, "the rest": 9}, "states_at_the_fermi_level_per_eV_per_atom_of_its_element": {"Sc 3d": 0.71, "Ni 3d": 0.27, "Ga 4s": 0.033, "Ga 4p": 0.35}}, "ground_state": {"method": "r²SCAN", "program": "our DFT code", "energy_above_hull_meV_per_atom": 109, "magnetic_order": "none"}, "notes_on_the_results": {"notes": ["Within 1.5 eV of the Fermi level the density of states, per eV and atom and averaged over about 0.1 eV, is highest (0.94) at the lower end of that range. Within 1.5 eV of the Fermi level it is lowest (0.46) at the upper end of that range."]}, "run_times": {"this_property": ["Our DFT code, r²SCAN single point with density of states (11 atoms, 264 k-points, 1,600-point k-mesh for the density of states): 82 s on 16 vCPUs (Intel Xeon)."]}}